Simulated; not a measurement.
{"formula": "BaMnSe3", "space_group": "C2/c", "property": "electric field gradients and quadrupole couplings", "method": {"name": "r²SCAN+rVV10", "program": "dft", "known_error": "In our tests on 74 crystals, none a known magnet or with a U, 83 quadrupole couplings lay typically 10% from the measured ones, but small ones can be far off, and in four salts with nearly degenerate d orbitals Fe's Mössbauer splittings were mostly 1.6 to 3 times too large."}, "notes": ["The gradients are for atoms at rest. Vzz is the tensor's principal value of largest size. A coupling is the size of eQVzz/h, for the isotope's tabulated quadrupole moment Q (Stone, IAEA, INDC(NDS)-0833, 2021). A site's number counts its element's sites in the structure's order.", "The gradients are those of the magnetic state, whose order, uneven filling of the orbitals or slight distortion can give a site a gradient or an asymmetry that the structure's symmetry forbids. Where it makes a site's atoms differ, the largest is given. An NQR line leaves out the hyperfine field of that order, which would split it.", "The remaining notes are on the crystal's structure and ground state.", "r²SCAN+rVV10 can choose the wrong magnetic order, or give one to a crystal that really has none."], "caution": "The crystal's structure or ground state is in some doubt; see the notes after the results.", "structure": {"cell": {"a": 6.941, "b": 11.936, "c": 6.115, "beta": 97.02}, "sites": [["Ba", "4e", 0, 0.3297, 0.25], ["Mn", "4a", 0, 0, 0], ["Se", "4e", 0, 0.8345, 0.25], ["Se", "8f", 0.2476, 0.0797, 0.2839]], "relaxed_in": "r²SCAN+rVV10", "starting_structure": "a calculated one from the Alexandria database"}, "values": {"sites": {"Ba": {"Vzz_1e21_V_per_m2": 8.09, "asymmetry": 0.05, "isotope": "137Ba", "quadrupole_coupling_size_MHz": 46.1, "highest_NQR_line_MHz": 23.1}, "Mn": {"Vzz_1e21_V_per_m2": -1.4, "asymmetry": 0.66, "Vzz_axis": "at 19° to its shortest bond (to Se)", "isotope": "55Mn", "quadrupole_coupling_size_MHz": 11.2, "highest_NQR_line_MHz": 3.12}, "Se1": {"Vzz_1e21_V_per_m2": -20.7, "asymmetry": 0.39}, "Se2": {"Vzz_1e21_V_per_m2": -19.5, "asymmetry": 0.31}}}, "ground_state": {"method": "r²SCAN+rVV10", "program": "dft", "energy_above_hull_meV_per_atom": 26, "magnetic_order": "antiferromagnetic"}, "notes_on_the_results": {"notes": ["By Löwdin's projections, Mn's d orbitals hold 5.46 electrons, and dxy + dx²−y² − (dxz + dyz)/2 − dz² is −0.04, with z along the axis of Vzz. These counts move charge from anions to cations, so they compare only between sites with like neighbours, and to about 0.03 electron. A positive imbalance makes Vzz more positive, but uneven p orbitals, which aren't counted, often outweigh it.", "The remaining notes are on the crystal's structure and ground state.", "The crystal's relaxation began in space group C2/m with 10 atoms in the primitive cell, and didn't keep that symmetry.", "Calculated moments can open a gap as narrow as this crystal's in one that is really a metal, as r²SCAN's do in TaSe₂, though a real gap may also be wider."]}, "run_times": {"this_property": ["r²SCAN+rVV10 single point with electric field gradients (20 atoms, 80 k-points, spin-polarised): 67 s on 16 vCPUs (AMD EPYC).", "r²SCAN+rVV10 single point (20 atoms, 80 k-points, spin-polarised): 70 s on 16 vCPUs (AMD EPYC).", "Together these used 37 vCPU-minutes."]}}